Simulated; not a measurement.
{"formula": "Ni2RhPtSi2", "space_group": "P4mm", "property": "relaxed structure and formation energy", "method": {"name": "r²SCAN", "program": "our DFT code", "known_error": "On alloys and other crystals with few anions or none in our tests, it missed measured formation enthalpies by 0.05 eV per atom and volumes by 1.5% on average. Its competing phases and elements may have used one too. Put on one zero, their energies agreed within 0.13 meV per atom in nine of ten, but about one magnetic run in fifty ended in another state."}, "notes": ["A learned potential took the relaxation's first steps, and DFT finished it. No distortion of lower symmetry was looked for, except any that an order of spins or orbitals brings, so the crystal may be unstable against one.", "The values with spin–orbit coupling rest on a further run, with no atom moved. All the others leave it out. In our tests on six compounds, our DFT code and VASP differed by 0.01 eV per atom on average in the coupling's effect on the formation energy.", "The hull is built from a list of measured and predicted phases of these elements, in the same method. Most of those were relaxed by a learned potential and then loosely by DFT, which in a few left the potential's cell as it was.", "In our tests the cohesive energies of 22 transition metals missed by 0.4 eV per atom on average, and a compound carries its elements' errors in proportion.", "The states at the Fermi level are averaged over about 0.1 eV.", "A label such as Si1 counts that element's sites, in the structure's order.", "Our list of phases has no other structure of this formula, so none was compared."], "structure": {"cell": {"a": 3.499, "c": 6.042}, "sites": [["Ni", "2c", 0.5, 0, 0], ["Rh", "1a", 0, 0, 0.3617], ["Pt", "1b", 0.5, 0.5, 0.6391], ["Si", "1a", 0, 0, 0.7497], ["Si", "1b", 0.5, 0.5, 0.2473]], "relaxed_in": "r²SCAN", "before_relaxation": {"source": "a calculated one from the Open Quantum Materials Database", "space_group": "P4mm", "cell": {"a": 3.526, "c": 6.104}, "sites": [["Ni", "2c", 0.5, 0, 0], ["Rh", "1a", 0, 0, 0.3619], ["Pt", "1b", 0.5, 0.5, 0.6384], ["Si", "1a", 0, 0, 0.7494], ["Si", "1b", 0.5, 0.5, 0.2477]]}}, "values": {"formation_energy_eV_per_atom": -0.7, "energy_above_hull_meV_per_atom": 0, "cohesive_energy_eV_per_atom": 5.66, "band_gap_eV": 0.0, "states_at_fermi_level_per_eV_per_atom": 0.35, "unenhanced_sommerfeld_coefficient_mJ_per_K2_per_mol_of_atoms": 0.82, "density_g_per_cm3": 10.59, "volume_Å3_per_atom": 12.32, "magnetic_order": "none", "formation_energy_with_spin_orbit_eV_per_atom": -0.687, "band_gap_with_spin_orbit_eV": 0.0, "states_at_fermi_level_with_spin_orbit_per_eV_per_atom": 0.36, "dimensions_of_bonding": 3, "is_polar": true, "nearest_neighbours_Å": {"Ni–Si": 2.3, "Rh–Si": 2.34, "Pt–Si": 2.37}, "neighbours": {"Ni": "4 Si (2 at 2.30 and 2 at 2.31 Å), 4 Ni at 2.47 Å, 2 Pt at 2.80 Å and 2 Rh at 2.80 Å [cuboctahedron]", "Rh": "5 Si (1 at 2.34 and 4 at 2.57 Å), 4 Ni at 2.80 Å and 4 Pt at 2.99 Å", "Pt": "5 Si (1 at 2.37 and 4 at 2.56 Å), 4 Ni at 2.80 Å and 4 Rh at 2.99 Å", "Si1": "4 Ni at 2.31 Å, 1 Rh at 2.34 Å and 4 Pt at 2.56 Å", "Si2": "4 Ni at 2.30 Å, 1 Pt at 2.37 Å and 4 Rh at 2.57 Å"}, "shortest_distances_of_other_pairs_Å": {"Rh–Rh": 3.5, "Pt–Pt": 3.5, "Si–Si": 3.5}, "lowest_mixture_of_other_formulas": [{"formula": "Ni2Si", "space_group": "Pnma", "share_of_atoms": 0.5, "formation_energy_eV_per_atom": -0.529, "structure_is_from": "the Materials Project"}, {"formula": "RhPtSi", "space_group": "F-43m", "share_of_atoms": 0.5, "formation_energy_eV_per_atom": -0.866, "structure_is_from": "OQMD"}], "energy_above_that_mixture_meV_per_atom": -3}, "notes_on_the_results": {"notes": ["The formation energy is relative to ferromagnetic fcc Ni, fcc Rh, fcc Pt and diamond Si.", "The relaxed crystal is itself among the listed phases, one from OQMD.", "No lower state came from starting with parallel spins."]}, "run_times": {"relaxation_and_ground_state": ["The learned potential PET-OMat, first guess at the structure, which DFT may not use (6 atoms): 10 s on 4 vCPUs (AMD EPYC).", "Our DFT code, r²SCAN single point, 5 runs (6 atoms): from 8 s (392 k-points, light settings) to 16 s (1,152 k-points) on 4 vCPUs, summing to 62 s.", "Our DFT code, r²SCAN relaxation (6 atoms, 486 k-points, 5 steps): 18 s on 4 vCPUs (AMD EPYC).", "Our DFT code, r²SCAN single point with band energies (6 atoms, 576 k-points, bands at 270 k-points): 24 s on 4 vCPUs (AMD EPYC).", "Our DFT code, r²SCAN single point with density of states (6 atoms, 405 k-points, 3,240-point k-mesh for the density of states): 12 s on 4 vCPUs (AMD EPYC).", "Our DFT code, r²SCAN+SOC single point with density of states (6 atoms, 405 k-points, 3,240-point k-mesh for the density of states): 23 s on 16 vCPUs (AMD EPYC).", "Together these used 15 vCPU-minutes."]}}